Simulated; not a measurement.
{"formula": "Zr2TiNi3PdAs4", "space_group": "Pm", "property": "Bader charges", "method": {"name": "r²SCAN, with Bader's analysis of the density", "program": "our DFT code", "known_error": "In our tests on over 100 crystals, our DFT code's and VASP's mean charges of an element differed by 0.01 e in the median, and by about 0.3 e at most, in perchlorates, where our DFT code's match a calculation with all the electrons."}, "notes": ["Sites are numbered by element in the order of the structure's list, and are given only where an element's atoms differ by 0.05 e or more.", "A Bader charge is not an oxidation state: in a salt it's usually smaller, and in an alloy it also counts how the atoms share the space.", "Our own script averages the atoms' charges, and gives any maximum of the density on a bond between two like atoms of a non-metal or metalloid to those atoms.", "Electrons between the atoms, as in an electride, count as an atom's unless the density has a maximum there."], "structure": {"cell": {"a": 6.365, "b": 3.805, "c": 7.352, "beta": 90.44}, "sites": [["Zr", "1a", 0, 0, 0], ["Zr", "1b", 0.4482, 0.5, 0.4981], ["Ti", "1a", 0.5043, 0, 0.8639], ["Ni", "1a", 0.1251, 0, 0.6278], ["Ni", "1b", 0.3265, 0.5, 0.1225], ["Ni", "1b", 0.8378, 0.5, 0.7356], ["Pd", "1a", 0.6024, 0, 0.2439], ["As", "1a", 0.1995, 0, 0.3121], ["As", "1a", 0.7503, 0, 0.5698], ["As", "1b", 0.2185, 0.5, 0.808], ["As", "1b", 0.7064, 0.5, 0.0411]], "relaxed_in": "r²SCAN", "starting_structure": "a calculated one from the Open Quantum Materials Database"}, "values": {"mean_charges_e": {"Zr": 1.66, "Ti": 1.39, "Ni": -0.15, "Pd": -0.48, "As": -0.94}, "charges_of_unlike_sites_e": {"As1": -0.76, "As2": -0.85, "As3": -1.2, "As4": -0.97}, "mean_basin_volumes_Å3": {"Zr": 13.6, "Ti": 10.6, "Ni": 13.1, "Pd": 18.2, "As": 20.7}}, "ground_state": {"method": "r²SCAN", "program": "our DFT code", "energy_above_hull_meV_per_atom": 43, "magnetic_order": "none"}, "run_times": {"this_property": ["Our DFT code, r²SCAN single point with Bader charges (11 atoms, 480 k-points): 45 s on 16 vCPUs (Intel Xeon)."]}}